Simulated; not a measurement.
{"formula": "BiZrCl2", "space_group": "P-1", "property": "relaxed structure and formation energy", "method": {"name": "r²SCAN+rVV10", "program": "our DFT code", "known_error": "On crystals of molecules or chains in our tests, it missed measured formation enthalpies by 0.07 eV per atom and volumes by 3% on average. Its competing phases and elements may have used any of our builds. Put on one zero, their energies agreed within 0.13 meV per atom in nine of ten, but about one magnetic run in fifty ended in another state."}, "notes": ["DFT took every step of the relaxation. No distortion of lower symmetry was looked for, except any that an order of spins or orbitals brings, so the crystal may be unstable against one.", "The values with spin–orbit coupling rest on a further run, with no atom moved. All the others leave it out. In our tests on six compounds, our DFT code and VASP differed by 0.01 eV per atom on average in the coupling's effect on the formation energy.", "The hull is built from a list of measured and predicted phases of these elements, in the same method. Most of those were relaxed by a learned potential and then loosely by DFT, which in a few left the potential's cell as it was.", "In our tests the cohesive energies of 22 transition metals missed by 0.4 eV per atom on average, and a compound carries its elements' errors in proportion.", "Without spin–orbit coupling, which lowers free atoms of Tl, Pb, Bi and Po, the cohesive energy is too high.", "A label such as Cl1 counts that element's sites, in the structure's order.", "Our list of phases has no other structure of this formula, so none was compared.", "Without spin–orbit coupling, the gap in r²SCAN+rVV10 of a compound of Pb, Bi or Po can be far wider than the real one, as it is in PbTe and Bi₂Te₃."], "caution": "Some of these results are doubtful; see the notes after them.", "structure": {"cell": {"a": 3.309, "b": 7.742, "c": 8.814, "alpha": 76.7, "beta": 80.26, "gamma": 79.24}, "sites": [["Bi", "2i", 0.0859, 0.1011, 0.121], ["Zr", "2i", 0.259, 0.2388, 0.743], ["Cl", "2i", 0.1392, 0.7574, 0.4842], ["Cl", "2i", 0.3673, 0.5332, 0.1921]], "relaxed_in": "r²SCAN+rVV10", "before_relaxation": {"source": "a calculated one from the Alexandria database", "space_group": "P-1", "cell": {"a": 3.341, "b": 8.304, "c": 9.632, "alpha": 75.16, "beta": 83.58, "gamma": 82.69}, "sites": [["Bi", "2i", 0.1274, 0.0921, 0.1086], ["Zr", "2i", 0.2546, 0.228, 0.7577], ["Cl", "2i", 0.1784, 0.7701, 0.4485], ["Cl", "2i", 0.3277, 0.5592, 0.1884]]}}, "values": {"formation_energy_eV_per_atom": -1.474, "energy_above_hull_meV_per_atom": 56, "cohesive_energy_eV_per_atom": 4.26, "band_gap_eV": 0.45, "gap_is_direct": false, "least_direct_gap_eV": 0.62, "density_g_per_cm3": 5.76, "volume_Å3_per_atom": 26.75, "magnetic_order": "none", "formation_energy_with_spin_orbit_eV_per_atom": -1.463, "band_gap_with_spin_orbit_eV": 0.49, "least_direct_gap_with_spin_orbit_eV": 0.64, "dimensions_of_bonding": 1, "is_polar": false, "nearest_neighbours_Å": {"Zr–Cl": 2.54, "Bi–Zr": 2.98}, "neighbours": {"Bi": "3 Zr (1 at 2.98, 1 at 3.22 and 1 at 3.24 Å) and 4 Bi (1 at 3.10, 2 at 3.31 and 1 at 3.53 Å)", "Zr": "4 Cl (1 at 2.54, 1 at 2.55 and 2 at 2.57 Å), 3 Bi (1 at 2.98, 1 at 3.22 and 1 at 3.24 Å) and 2 Zr at 3.31 Å", "Cl1": "2 Zr at 2.57 Å (80° apart)", "Cl2": "2 Zr at 2.54 and 2.55 Å (81° apart)"}, "lowest_mixture_of_other_formulas": [{"formula": "ZrCl2", "space_group": "R3m", "share_of_atoms": 0.75, "formation_energy_eV_per_atom": -2.04, "structure_is_from": "the Materials Project"}, {"formula": "Bi", "share_of_atoms": 0.25}], "energy_above_that_mixture_meV_per_atom": 56, "lower_form_from_a_second_start": {"space_group": "P-1", "cell": {"a": 3.327, "b": 6.428, "c": 9.963, "alpha": 90.94, "beta": 89.89, "gamma": 75.78}, "sites": [["Bi", "2i", 0.0897, 0.2184, 0.0433], ["Zr", "2i", 0.238, 0.0169, 0.7421], ["Cl", "2i", -0.1577, 0.8018, 0.5959], ["Cl", "2i", 0.404, 0.6799, 0.2911]]}}, "notes_on_the_results": {"notes": ["With a gap as narrow as this crystal's, r²SCAN+rVV10 can put the wrong valley lowest, as it does in Ge.", "Through its 4 Cl, Zr shares edges with 2 Zr. That count leaves out Bi.", "The strongest bonds, judged by their lengths, form chains, and the shortest contact between those is Cl–Cl at 3.48 Å.", "Started from a learned potential's guess instead, DFT relaxes the crystal into another form, with space group P-1 and 25.81 Å³ per atom, which is 13 meV per atom lower, and which the energy above the hull doesn't count.", "Neighbours in that form: Bi has 3 Zr (1 at 2.99, 1 at 3.21 and 1 at 3.24 Å) and 4 Bi (1 at 3.12, 2 at 3.33 and 1 at 3.50 Å). Zr has 4 Cl at 2.54 to 2.58 Å, 3 Bi (1 at 2.99, 1 at 3.21 and 1 at 3.24 Å) and 2 Zr at 3.33 Å. Cl1 has 2 Zr at 2.57 and 2.58 Å (81° apart). Cl2 has 2 Zr at 2.54 and 2.55 Å (82° apart).", "In that form the strongest bonds, judged by their lengths, form chains, and the shortest contact between those is Cl–Cl at 3.53 Å.", "The other values and the later notes are of the crystal, and not of that form.", "The formation energy is relative to rhombohedral Bi, ω-Zr (lower in r²SCAN+rVV10 than its usual form) and Cl₂ molecules.", "No lower state came from starting with parallel or opposed spins.", "The band gap is indirect, from a point near k = (0.15, 0.51, −0.03) to the zone-boundary point k = (0.5, 0, 0). The least direct gap lies at a point near k = (0.17, 0.56, 0.02). Here k is in the reciprocal axes of the conventional cell.", "Spin–orbit coupling changes the gap by at most a third, and on average narrows the direct gaps by under a third of the least one, so the bands are taken not to be inverted by it."]}, "run_times": {"relaxation_and_ground_state": ["The learned potential PET-MAD, first guess at the structure, which DFT may not use (8 atoms): 19 s on 4 vCPUs (AMD EPYC).", "Our DFT code, r²SCAN+rVV10 single point, 5 runs (8 atoms): from 9 s (64 k-points) to 19 s (48 k-points, spin-polarised) on 4 vCPUs (Intel Xeon), summing to 66 s.", "Our DFT code, r²SCAN+rVV10 single point, 6 runs (8 atoms): from 4 s to 15 s (both of those: 64 k-points, spin-polarised, light settings) on 16 vCPUs, summing to 58 s.", "Our DFT code, r²SCAN+rVV10 relaxation, 8 runs (8 atoms): from 7 s (40 k-points, 9 steps) to 1.9 min (180 k-points, spin-polarised, 19 steps) on 16 vCPUs, summing to 4.5 min.", "Our DFT code, r²SCAN+rVV10 single point with band energies, 4 runs (8 atoms, 112 k-points): from 6 s (bands at 15 k-points) to 11 s (bands at 45 k-points) on 16 vCPUs, summing to 32 s.", "Our DFT code, r²SCAN+rVV10+SOC single point with band energies, 2 runs (8 atoms, 64 k-points): 11 s (bands at 15 k-points) and 12 s (with a search for the band edges over many further k-points) on 16 vCPUs (Intel Xeon).", "Together these used 1.8 vCPU-hours."]}}